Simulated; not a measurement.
{"material": "amorphous SiO₂/largely crystalline HfO₂ with an oxide layer of 75% Tl and 25% Lu", "family": "dipole layers between amorphous silica and largely crystalline hafnia", "design": {"dopant": "Tl", "codopant": "Lu", "share": 25}, "added_cations_1e14_per_cm2": {"Lu": 1.81, "Tl": 5.44}, "method": "Learned potentials made this structure. NEP89 quenched the two films, and PET-MAD relaxed them, and then, with every mass set to 25 u, melted the middle of the stack at 5000 K, held it at 3200 K for 4.5 ps, cooled it to 1400 K in 9 ps and then to 100 K, and relaxed it. r²SCAN at 500 eV (PAW, Γ point, dipole correction) then relaxed it for up to 12 steps, towards 0.12 eV/Å. Atoms tagged 0 stayed where the potentials put them, and those tagged 2 moved as one body. The undoped stacks' and crystalline oxides' values were calculated beforehand in the DFT code, with the same PAW files. A threshold shift is the vacuum step of a blank, which is the same stack with a layer of HfO₂, less this stack's.", "check_against_measurements": "This method missed its check: for six elements, differences between mean shifts were 0.32 V off, where 0.25 was allowed and predicting no change gives 0.44. That supports a large change's direction, and not its size. The other quantities are unchecked. No measured shift was compared for Lu. No measured shift was compared for Tl.", "limits": "There is no silicon channel, gate metal or fixed charge, and the layer was put at the interface by hand. The potentials have no explicit long-range electrostatics. PET-MAD's energies favour large dipoles more than r²SCAN's do, so it probably exaggerates differences between layers. The slab's free faces can set its gap. The melt's height is fixed by an assumed volume for each oxide, which the added thickness mostly repeats.", "note": "This is one small glass. Its step scatters from glass to glass by 0.6 to 1.2 V, depending on the layer, so only the mean of many is a prediction. A state's shares are as the DFT code divides it among the atoms, and another division would give other shares.", "zero_of_the_shifts": "The blank only adds HfO₂ to HfO₂, which should shift nothing, yet its vacuum step lies 0.26 ± 0.05 V from that of the stack with no layer, for an unknown cause. So the zero of these shifts is unsure by about that much, and those from the blank were mostly more negative than the measured ones.", "threshold_shift_of_all_cells_V": {"mean": -0.872, "standard_error": 0.071, "cells": 125, "mean_from_the_stack_with_no_layer": -0.607}, "r2SCAN": {"vacuum_step_hafnia_less_silica_eV": -0.73, "slab_gap_eV": 3.815, "highest_filled_state_shares": {"Si": 0.0, "O": 0.64, "Hf": 0.03, "Lu": 0.02, "Tl": 0.31}, "lowest_empty_state_shares": {"Si": 0.03, "O": 0.44, "Hf": 0.05, "Lu": 0.03, "Tl": 0.44}, "threshold_shift_V": -0.814, "largest_force_left_eV_per_angstrom": 0.101, "dopants": {"Lu": {"effective_coordination_number": 4.95, "oxygen_bond_angstrom": 2.148, "share_of_its_oxygens_on_Si": 0.5, "share_of_its_oxygens_on_Hf": 0.62}, "Tl": {"effective_coordination_number": 3.03, "oxygen_bond_angstrom": 2.591, "share_of_its_oxygens_on_Si": 0.29, "share_of_its_oxygens_on_Hf": 0.86}}, "Si_O_Si_bridges": 44, "oxygens_on_one_Si": 8, "O_O_bonds": 0}, "structure_from_the_learned_potentials": {"cell_angstrom": [10.5, 10.5, 29.0], "elements": "Si O Si Si Si O O O O Si O O Si O O O O O Si O O Si O O Si Si O Si O Si O O O O Si O O Si O Si O O O Si Si O Si Si Si O Si O O O Si O O O O O O O O Si O O O O O Si O O Hf O Hf O O O O O O Hf O O O Hf Hf O Hf O O Hf Hf Hf O O Hf O Hf O O Hf Hf Hf O Hf O O O Hf O O Hf Hf Hf O O O O O O Hf O O Hf O O O O O O O O O O Hf O O Hf Hf O O O O O O Lu O Tl O Lu Tl Tl Tl O Tl Tl O", "tags": "00001001110001000001110011011001110110111000011011000011100110111100100022121212221221212222211121112112212222112212212112211122222111111211111111111111111111", "positions_angstrom": [[8.664, 9.329, 6.12], [10.185, 8.838, 6.059], [7.684, 6.596, 5.973], [7.259, 2.282, 8.399], [7.992, 8.821, 11.442], [2.057, 10.131, 6.041], [5.978, 1.662, 7.605], [0.985, 4.913, 16.148], [8.699, 10.279, 11.4], [2.784, 2.369, 8.969], [9.453, 3.037, 5.126], [3.985, 9.291, 7.516], [4.941, 5.082, 6.146], [10.166, 10.439, 9.25], [10.035, 4.465, 7.375], [1.264, 8.725, 8.105], [8.048, 9.364, 7.64], [1.68, 3.224, 8.172], [7.469, 8.053, 8.44], [4.311, 10.069, 12.619], [3.564, 7.332, 9.362], [1.062, 2.272, 11.552], [6.226, 5.941, 5.63], [8.746, 0.332, 5.51], [5.242, 4.367, 9.072], [3.935, 6.466, 10.683], [8.416, 2.32, 7.284], [9.217, 0.788, 10.238], [4.145, 3.193, 9.224], [5.539, 1.998, 6.059], [4.389, 0.881, 5.789], [0.135, 6.056, 12.146], [0.114, 8.048, 10.405], [7.869, 1.408, 9.608], [3.386, 0.126, 6.83], [2.219, 2.055, 10.451], [0.503, 4.951, 9.808], [2.026, 5.938, 5.994], [10.091, 1.948, 10.958], [5.05, 9.04, 11.668], [6.728, 3.697, 9.02], [6.88, 1.986, 5.137], [7.811, 8.13, 5.372], [4.512, 8.522, 8.817], [0.859, 4.606, 8.289], [0.34, 2.392, 15.84], [0.425, 3.642, 16.905], [1.22, 8.806, 6.483], [1.123, 5.146, 11.279], [5.088, 5.37, 10.346], [9.922, 4.499, 5.746], [8.8, 5.603, 5.351], [1.813, 5.718, 7.594], [5.887, 7.891, 8.299], [10.43, 7.639, 11.963], [1.11, 3.777, 12.1], [7.857, 8.14, 9.988], [4.932, 5.23, 7.75], [3.539, 5.602, 5.528], [1.961, 9.825, 10.452], [1.411, 1.42, 12.867], [0.9, 5.006, 5.23], [4.927, 9.458, 10.094], [0.799, 9.273, 9.537], [6.581, 8.981, 12.163], [8.897, 7.903, 12.396], [4.967, 3.49, 5.835], [1.839, 7.519, 5.74], [0.957, 8.354, 12.969], [8.409, 1.913, 5.712], [7.998, 6.759, 7.588], [3.024, 1.074, 8.074], [6.257, 5.168, 22.348], [7.368, 3.418, 22.058], [3.876, 6.292, 19.994], [10.09, 10.416, 21.86], [2.617, 5.724, 11.217], [7.699, 1.669, 23.872], [6.237, 1.673, 20.234], [4.89, 1.665, 23.824], [10.089, 3.411, 21.856], [3.592, 10.415, 23.447], [1.318, 3.057, 18.196], [2.12, 10.414, 22.055], [7.37, 10.42, 22.058], [4.948, 1.769, 16.37], [1.005, 1.665, 22.337], [0.73, 10.369, 18.25], [1.007, 8.665, 22.339], [2.448, 8.666, 23.869], [2.448, 1.668, 23.863], [8.844, 3.415, 23.445], [1.007, 5.164, 22.338], [10.266, 3.232, 19.662], [9.625, 9.778, 15.863], [5.504, 0.259, 17.661], [6.258, 8.669, 22.346], [3.539, 4.486, 19.465], [10.363, 6.825, 19.697], [5.991, 5.317, 20.16], [4.841, 10.418, 21.864], [1.921, 8.601, 18.262], [2.235, 1.251, 18.681], [8.844, 10.418, 23.446], [7.701, 5.166, 23.874], [1.983, 1.608, 15.001], [10.142, 1.666, 23.816], [4.891, 5.167, 23.822], [2.119, 6.915, 22.056], [6.254, 1.668, 22.347], [3.238, 9.877, 19.124], [2.929, 1.211, 16.79], [3.593, 6.914, 23.448], [3.59, 3.415, 23.447], [9.826, 10.358, 19.735], [10.087, 6.914, 21.856], [4.891, 8.665, 23.819], [2.135, 6.911, 19.26], [2.448, 5.165, 23.868], [2.004, 10.205, 14.635], [7.029, 7.642, 17.158], [8.847, 6.916, 23.447], [7.701, 8.672, 23.873], [8.977, 1.679, 19.565], [5.2, 3.403, 19.586], [0.567, 5.045, 20.24], [4.84, 6.916, 21.863], [10.142, 5.163, 23.813], [4.84, 3.416, 21.864], [2.12, 3.417, 22.051], [10.143, 8.661, 23.815], [3.72, 2.502, 14.757], [8.558, 9.121, 18.901], [6.122, 8.804, 20.21], [3.872, 1.8, 19.591], [8.902, 8.282, 16.9], [0.087, 7.647, 17.825], [7.369, 6.919, 22.063], [5.136, 0.057, 19.604], [6.792, 7.256, 19.08], [2.435, 8.141, 16.446], [9.56, 3.838, 17.802], [8.533, 6.315, 19.312], [4.808, 7.095, 18.536], [0.929, 1.626, 20.26], [5.535, 3.206, 17.614], [2.256, 9.989, 12.5], [4.43, 7.518, 11.815], [3.322, 5.507, 16.478], [6.237, 1.329, 14.998], [0.773, 8.51, 15.152], [8.055, 1.734, 17.308], [5.369, 2.128, 12.902], [9.266, 5.067, 14.634], [9.572, 7.2, 15.361], [8.637, 0.96, 14.244], [5.038, 8.711, 15.876], [0.598, 8.701, 20.268]]}, "structure_after_r2SCAN": {"cell_angstrom": [10.5, 10.5, 29.0], "elements": "Si O Si Si Si O O O O Si O O Si O O O O O Si O O Si O O Si Si O Si O Si O O O O Si O O Si O Si O O O Si Si O Si Si Si O Si O O O Si O O O O O O O O Si O O O O O Si O O Hf O Hf O O O O O O Hf O O O Hf Hf O Hf O O Hf Hf Hf O O Hf O Hf O O Hf Hf Hf O Hf O O O Hf O O Hf Hf Hf O O O O O O Hf O O Hf O O O O O O O O O O Hf O O Hf Hf O O O O O O Lu O Tl O Lu Tl Tl Tl O Tl Tl O", "tags": "00001001110001000001110011011001110110111000011011000011100110111100100022121212221221212222211121112112212222112212212112211122222111111211111111111111111111", "positions_angstrom": [[8.664, 9.329, 6.12], [10.185, 8.838, 6.059], [7.684, 6.596, 5.973], [7.259, 2.282, 8.399], [7.935, 8.808, 11.449], [2.057, 10.131, 6.041], [5.978, 1.662, 7.605], [0.85, 4.573, 16.48], [8.657, 10.253, 11.414], [2.769, 2.358, 8.988], [9.453, 3.037, 5.126], [3.985, 9.291, 7.516], [4.941, 5.082, 6.146], [10.155, 10.392, 9.286], [10.035, 4.465, 7.375], [1.264, 8.725, 8.105], [8.048, 9.364, 7.64], [1.68, 3.224, 8.172], [7.469, 8.053, 8.44], [4.234, 10.038, 12.646], [3.553, 7.33, 9.342], [1.1, 2.208, 11.623], [6.226, 5.941, 5.63], [8.746, 0.332, 5.51], [5.221, 4.363, 9.079], [3.888, 6.467, 10.676], [8.416, 2.32, 7.284], [9.222, 0.762, 10.279], [4.127, 3.188, 9.233], [5.539, 1.998, 6.059], [4.389, 0.881, 5.789], [0.045, 5.967, 12.141], [0.087, 7.974, 10.416], [7.908, 1.428, 9.606], [3.386, 0.126, 6.83], [2.201, 2.0, 10.456], [0.482, 4.92, 9.806], [2.026, 5.938, 5.994], [10.118, 1.876, 11.042], [4.989, 9.038, 11.676], [6.71, 3.694, 9.011], [6.88, 1.986, 5.137], [7.811, 8.13, 5.372], [4.512, 8.522, 8.817], [0.859, 4.606, 8.289], [0.179, 2.092, 16.08], [0.26, 3.295, 17.208], [1.22, 8.806, 6.483], [1.087, 5.105, 11.285], [5.046, 5.372, 10.346], [9.922, 4.499, 5.746], [8.8, 5.603, 5.351], [1.813, 5.718, 7.594], [5.887, 7.891, 8.299], [10.352, 7.554, 11.97], [1.153, 3.738, 12.103], [7.835, 8.137, 9.988], [4.932, 5.23, 7.75], [3.539, 5.602, 5.528], [1.913, 9.75, 10.546], [1.467, 1.385, 12.958], [0.9, 5.006, 5.23], [4.897, 9.458, 10.099], [0.783, 9.219, 9.572], [6.523, 8.979, 12.162], [8.819, 7.852, 12.389], [4.967, 3.49, 5.835], [1.839, 7.519, 5.74], [0.829, 8.25, 13.039], [8.409, 1.913, 5.712], [7.998, 6.759, 7.588], [3.024, 1.074, 8.074], [6.061, 4.768, 22.663], [7.173, 3.018, 22.372], [3.675, 5.903, 20.291], [9.894, 10.016, 22.175], [2.558, 5.747, 11.208], [7.504, 1.269, 24.186], [6.04, 1.272, 20.541], [4.695, 1.266, 24.138], [9.893, 3.011, 22.171], [3.397, 10.016, 23.762], [1.143, 2.657, 18.471], [1.925, 10.015, 22.37], [7.174, 10.021, 22.373], [4.782, 1.443, 16.688], [0.809, 1.266, 22.652], [0.552, 9.994, 18.541], [0.811, 8.266, 22.654], [2.253, 8.267, 24.184], [2.252, 1.268, 24.178], [8.649, 3.016, 23.76], [0.811, 4.764, 22.653], [10.112, 2.851, 19.963], [9.428, 9.472, 16.155], [5.314, -0.11, 17.958], [6.062, 8.27, 22.661], [3.34, 4.1, 19.79], [10.192, 6.431, 20.026], [5.8, 4.914, 20.472], [4.645, 10.019, 22.179], [1.698, 8.218, 18.503], [2.061, 0.857, 18.945], [8.648, 10.018, 23.762], [7.506, 4.767, 24.189], [1.865, 1.406, 15.237], [9.947, 1.267, 24.131], [4.695, 4.767, 24.137], [1.923, 6.516, 22.371], [6.059, 1.269, 22.662], [3.061, 9.48, 19.351], [2.749, 0.894, 17.031], [3.398, 6.515, 23.763], [3.395, 3.016, 23.762], [9.669, 10.0, 20.049], [9.892, 6.515, 22.171], [4.695, 8.266, 24.134], [1.963, 6.55, 19.538], [2.252, 4.766, 24.183], [1.827, 10.039, 14.754], [6.896, 7.264, 17.45], [8.651, 6.516, 23.762], [7.505, 8.272, 24.188], [8.816, 1.322, 19.886], [4.997, 3.007, 19.915], [0.404, 4.653, 20.558], [4.644, 6.516, 22.178], [9.947, 4.764, 24.128], [4.644, 3.016, 22.179], [1.924, 3.018, 22.366], [9.947, 8.261, 24.13], [3.614, 2.284, 15.085], [8.394, 8.854, 19.13], [5.927, 8.397, 20.499], [3.673, 1.399, 19.905], [8.767, 7.926, 17.188], [-0.124, 7.246, 18.164], [7.173, 6.52, 22.378], [4.939, -0.337, 19.908], [6.591, 6.848, 19.361], [2.133, 7.867, 16.64], [9.405, 3.498, 18.11], [8.346, 5.972, 19.654], [4.623, 6.656, 18.797], [0.775, 1.235, 20.553], [5.384, 2.836, 17.953], [2.172, 9.887, 12.621], [4.374, 7.515, 11.816], [3.154, 5.205, 16.698], [6.09, 1.01, 15.332], [0.573, 8.348, 15.269], [7.908, 1.317, 17.619], [5.294, 1.976, 13.254], [9.289, 4.802, 14.816], [9.48, 6.92, 15.593], [8.443, 0.59, 14.5], [4.908, 8.384, 16.244], [0.408, 8.317, 20.573]]}, "run_times": ["melt and quench of 2 cells with the learned potential PET-MAD, 64 runs (158 atoms): 1,978 to 5,809 s each on 4 vCPUs (AMD EPYC, Intel Xeon).", "r²SCAN relaxation, 126 runs (158 atoms): 113 to 1,008 s each on 16 vCPUs (AMD EPYC, Intel Xeon).", "HSE06 single point, 3 runs (158 atoms): 393 to 486 s each on 16 vCPUs (AMD EPYC)."]}